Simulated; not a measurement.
{"formula": "Sr8Pt2Au3", "space_group": "Cmmm", "property": "Mössbauer parameters", "of": {"nucleus": "197Au"}, "method": {"name": "r²SCAN", "program": "dft", "known_error": "Those of linear gold(I) were 11 to 38% too small, and those of square-planar gold(III) up to 1.9 mm/s off, most of all where the measured one is near zero."}, "notes": ["Spin–orbit coupling is left out, which can move the gradients at and beside Pt and Au. In our tests it moved some heavy elements' by next to nothing, and Bi's in Bi₂Se₃ by over half.", "Where the asymmetry is near 1, the signs and Vzz's axis say little.", "The line was fitted to shifts from −1.47 to +2.45 mm/s, so one outside that range may be further off."], "caution": "Some of these results are doubtful; see the notes after them.", "values": {"sites": {"Au1": {"isomer_shift_mm_per_s": null, "quadrupole_splitting_mm_per_s": 0.66, "Vzz_1e21_V_per_m2": 5.53, "asymmetry": 0.93, "Vzz_axis": "along b"}, "Au2": {"isomer_shift_mm_per_s": null, "quadrupole_splitting_mm_per_s": 0.56, "Vzz_1e21_V_per_m2": 4.79, "asymmetry": 0.83, "Vzz_axis": "along b"}}}, "structure": {"cell": {"a": 10.65, "b": 14.974, "c": 5.274}, "sites": [["Sr", "4i", 0, 0.1291, 0], ["Sr", "4i", 0, 0.3739, 0], ["Sr", "8q", 0.2486, 0.3723, 0.5], ["Pt", "4j", 0, 0.2485, 0.5], ["Au", "2c", 0.5, 0, 0.5], ["Au", "4g", 0.2452, 0, 0]], "relaxed_in": "r²SCAN", "starting_structure": "a calculated one from the Alexandria database"}, "ground_state": {"method": "r²SCAN", "program": "dft", "energy_above_hull_meV_per_atom": 53, "magnetic_order": "none"}, "notes_on_the_results": {"notes": ["The parameters are for atoms at rest. Velocities are for the γ ray of 77.3 keV. The splitting has the sign of eQVzz, for the ground level's tabulated quadrupole moment Q of +547 mb (Stone, IAEA, INDC(NDS)-0833, 2021). A site's number counts its element's sites in the structure's order.", "At Au1 the isomer shift comes out as +6.91 mm/s.", "At Au2 the isomer shift comes out as +7.28 mm/s.", "At Au2, a coarser mesh of k-points changes the quadrupole splitting by 0.05 mm/s.", "By Löwdin's projections in the DFT code, Au1's d orbitals hold 9.68 electrons, and dxy + dx²−y² − (dxz + dyz)/2 − dz² is 0.00, with z along the axis of Vzz; Au2's d orbitals hold 9.68 electrons, and dxy + dx²−y² − (dxz + dyz)/2 − dz² is +0.01, with z along the axis of Vzz. These counts move charge from anions to cations, so they compare only between sites with like neighbours, and to about 0.03 electron. A positive imbalance makes Vzz more positive, but uneven p orbitals, which aren't counted, often outweigh it.", "The isomer shift is against a source in Pt, from the density at the nucleus by a straight line that is fitted to the measured shifts of 12 sites. It misses those by nearly a fifth of their range, so the shift isn't given as a value."]}, "run_times": {"this_property": ["r²SCAN single point with electric field gradients (13 atoms, 432 k-points): 91 s on 4 vCPUs (Intel Xeon).", "r²SCAN single point with electric field gradients on a coarser k-mesh as a check (13 atoms, 240 k-points): 2.2 min on 4 vCPUs (Intel Xeon).", "r²SCAN single point (13 atoms, 240 k-points): 23 s on 16 vCPUs (Intel Xeon).", "Together these used 21 vCPU-minutes."]}}